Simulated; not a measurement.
{"formula": "Cu6As4S9", "space_group": "P1", "property": "point defect", "of": {"defect": "Cu on As's site", "site": ["As", "1a", 0.2558, 0.7536, 0.999]}, "method": {"name": "r²SCAN supercell at one k-point, searched from several starting structures in PBEsol, corrected for its size, and set against HSE06's band edges", "program": "VASP 6.6.1, with our DFT code for the band edges and the permittivity, and pydefect 0.10.1 for the correction"}, "notes": ["The remaining notes are on the crystal's structure and ground state.", "r²SCAN puts Cu's and Ag's filled d levels too high, so such a compound's gap is typically 0.6 to 1.1 eV too narrow, and can close."], "caution": "Some of these results are doubtful; see the notes after them.", "structure": {"cell": {"a": 9.078, "b": 9.07, "c": 9.829, "alpha": 90.11, "beta": 107.75, "gamma": 109.44}, "sites": [["Cu", "1a", 0, 0, 0], ["Cu", "1a", 0.0441, 0.3502, 0.8063], ["Cu", "1a", 0.1327, 0.0503, 0.3971], ["Cu", "1a", 0.3369, 0.4508, 0.5994], ["Cu", "1a", 0.378, 0.7764, 0.4043], ["Cu", "1a", 0.4468, 0.143, 0.1904], ["Cu", "1a", 0.4979, 0.4978, 0.9969], ["Cu", "1a", 0.5759, 0.1692, 0.6014], ["Cu", "1a", 0.647, 0.5259, 0.3848], ["Cu", "1a", 0.6911, 0.9051, 0.1918], ["Cu", "1a", 0.8043, 0.5962, 0.8066], ["Cu", "1a", 0.8518, 0.9369, 0.6099], ["As", "1a", 0.091, 0.6983, 0.6134], ["As", "1a", 0.1764, 0.3894, 0.2177], ["As", "1a", 0.2558, 0.7536, 0.999], ["As", "1a", 0.2811, 0.0657, 0.7817], ["As", "1a", 0.5095, 0.8319, 0.7843], ["As", "1a", 0.756, 0.2549, 1.0007], ["As", "1a", 0.8713, 0.2854, 0.3738], ["As", "1a", 0.9286, 0.6106, 0.2052], ["S", "1a", 0.054, 0.1022, 0.8004], ["S", "1a", 0.0816, 0.4387, 0.5982], ["S", "1a", 0.1313, 0.7963, 0.3941], ["S", "1a", 0.2015, 0.1509, 0.2019], ["S", "1a", 0.2493, 0.4914, 1.0094], ["S", "1a", 0.3359, 0.1976, 0.6002], ["S", "1a", 0.4014, 0.5328, 0.3963], ["S", "1a", 0.4363, 0.8856, 0.2058], ["S", "1a", 0.4889, 0.2433, 0.9887], ["S", "1a", 0.549, 0.5988, 0.7955], ["S", "1a", 0.5932, 0.9258, 0.5995], ["S", "1a", 0.6343, 0.2735, 0.4048], ["S", "1a", 0.6999, 0.6543, 0.1972], ["S", "1a", 0.7409, 0.9893, 0.9866], ["S", "1a", 0.7831, 0.3352, 0.7942], ["S", "1a", 0.8367, 0.6815, 0.5946], ["S", "1a", 0.8799, 0.0429, 0.4027], ["S", "1a", 0.9964, 0.7473, 0.0107]], "relaxed_in": "r²SCAN", "starting_structure": "a measured one from the Crystallography Open Database"}, "values": {"host_band_gap_eV": 1.11, "stable_charges": [0, -1, -2], "further_charges_may_be_stable": true, "transition_levels": [{"charges": "0/-1", "above_valence_band_eV": 0.02, "below_conduction_band_eV": 1.09, "kind": "probably a shallow acceptor"}, {"charges": "-1/-2", "above_valence_band_eV": 0.29, "below_conduction_band_eV": 0.81}], "formation_energy_with_fermi_level_at_valence_band_top_eV": {"0": 1.11, "-1": 1.13, "-2": 1.43, "-4": 3.72}, "formation_energy_with_fermi_level_in_mid_gap_eV": 0.32, "growth_for_these_energies": {"favours_the_defect": "most", "chemical_potentials_from_elements_at_0_K_eV": {"Cu": -0.45, "As": 0.0}, "in_equilibrium_with": ["the phases into which the crystal would decompose, in its place", "elemental As", "solid As₄S₄ from the Materials Project", "solid Cu₉As₄S₁₂ (structure by analogy)"]}, "unpaired_electrons": {"0": 0, "-1": 1, "-2": 0}}, "ground_state": {"method": "r²SCAN", "program": "our DFT code", "energy_above_hull_meV_per_atom": 32, "magnetic_order": "none"}, "notes_on_the_results": {"notes": ["Charges from 0 to −4 were calculated, in a supercell of 76 atoms whose images lie 10.5 Å apart. There, at one mean-value k-point, away from Γ, VASP relaxed 18 defect structures with PBEsol, and then, with r²SCAN, the best at each charge that the defect held. A relaxation stops, often at its first step in the second functional, once it is predicted to gain under 4 meV more in the first or 8 meV in the second, and that gain is counted. One that runs out of steps may have up to 50 meV left. The size correction (after Kumagai and Oba) uses a static permittivity of 13.0 to 15.3 by axis, from our DFT code's perturbation theory with r²SCAN. That functional gives this crystal a direct gap of only 0.52 eV, so the permittivity is a rough one, from a coarse k-mesh that avoids the points of high symmetry. Of three sites it is on the one that is lowest at a charge of −2, by 0.65 and 0.74 eV in PBEsol. Its other charges were started only there, and on another site its levels may differ. Of the eight sites that As has, only three were calculated.", "Aligned by the mean electrostatic potential, HSE06's valence-band top lies 0.54 eV below r²SCAN's, and its conduction-band bottom 0.07 eV above r²SCAN's, whose gap is 0.50 eV with the supercell's settings. Unless it is said below, a deep level stays put while those edges move, so its depth changes by that edge's shift.", "At a charge of 0 and −1 the hole has a wide orbital made of the band's own states, so that hole's energy is counted from the valence-band top, and moves with it from r²SCAN to HSE06.", "At a charge of −2, it has 3 S at 2.18 to 2.23 Å, where As had 3 S at 2.21 to 2.37 Å, and lies 0.7 Å off the site. At a charge of −1, with one unpaired electron and 36% of the atoms' spin on three Cu and one S, it has 3 S at 2.18 to 2.23 Å, where As had 3 S at 2.21 to 2.37 Å, and lies 0.7 Å off the site. At a charge of 0, it has 3 S at 2.18 to 2.22 Å, where As had 3 S at 2.21 to 2.37 Å, and lies 0.7 Å off the site.", "At a charge of −4 it or the atoms near it can rearrange, but the best such structure that was found misses being stable by 0.07 eV where it comes nearest: it has 3 S at 2.19 to 2.23 Å, where As had 3 S at 2.21 to 2.37 Å, and lies 0.7 Å off the site.", "These energies put the crystal 32 meV per atom above its competing phases of other formulas, so it is taken as level with them, which narrows the chemical potentials' range or fixes them.", "The following capture's numbers are only for information, and aren't settled, since a carrier has a wide orbital, which so small a cell confines. At a charge of −1 the defect can capture an electron from the conduction-band bottom, which frees 0.81 eV. The atoms then move, by 1.0 amu^½ Å in mass-weighted distance, and give 0.08 eV to phonons, so the emission peaks at 0.73 eV. Of that relaxation, 0.04 eV is the correction for the cell's size, mostly for the ions' polarisation beyond it. The motion and its forces are only those within the cell. They relax too little within the cell for the phonons' energy to be told from noise, but by a classical estimate the band is 0.15 eV wide at half its height at 300 K. As it came, that energy is 29 meV, for a Huang–Rhys factor of 2.8, which is only for information. The two states' parabolas cross 1.7 eV up, which is the classical barrier to capture without light. Any error in HSE06's gap passes into these energies.", "Where Cu has a partly filled d or f shell, its levels are less sure, since r²SCAN misplaces such a shell. No run was made at a positive charge, since the search stops where PBEsol shows no level of the defect's own for more holes, so such a state isn't ruled out.", "With the Fermi level less than 0.40 eV below the conduction-band bottom its energy is below zero, so it would form until it had pushed the Fermi level back.", "The level (0/−1) is probably shallow, since nearly all of its depth is the correction for the cell's size. The size correction reaches 1.8 eV, so the energy at a charge of −4 is less sure. Only the nearest neighbours are listed, so longer bonds may be left out."], "on_the_method": {"known_error": "This sort of defect wasn't checked systematically, but donors' levels deeper than 0.1 eV were 0.4 eV from measured ones on average, and anion vacancies' 0.6 eV; formation energies were 0.5 eV off for Schottky and Frenkel pairs, nearly all in halides, and a like calculation of neutral oxygen vacancies was 0.8 eV off."}}, "run_times": {"this_property": ["Our DFT code, r²SCAN single point (38 atoms, 18 k-points): 11 s on 16 vCPUs (AMD EPYC).", "Our DFT code, HSE06 single point with band energies (38 atoms, 12 k-points, bands at 3 k-points): 6.2 min on 32 vCPUs (AMD EPYC).", "Our DFT code, r²SCAN single point with band energies (38 atoms, 36 k-points, bands at 4 k-points): 49 s on 16 vCPUs (AMD EPYC).", "Our DFT code, r²SCAN DFPT permittivity and Born charges with their ground state (38 atoms, 12 k-points): 25 min on 16 vCPUs (AMD EPYC).", "Our DFT code, r²SCAN DFPT Γ-point phonons with their ground state (38 atoms, 12 k-points): 8.3 min on 16 vCPUs (AMD EPYC).", "pydefect, finite-size charge corrections, 20 runs: 2 to 3 s each on 4 vCPUs, summing to 41 s.", "Its runs, timed or not, include those on the perfect crystal, and any on an element, but not those behind its hull of competing phases."]}}